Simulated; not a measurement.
{"material": "Fm-3m DyH₂(111) on I-43d Cu₁₅Si₄(110)", "family": "joints between two conductors", "design": {"substrate": "Cu15Si4", "film": "DyH2", "fit": 1}, "method": "One abrupt interface between two stoichiometric slabs in vacuum, at 0 K, with the film strained to the substrate. Indices are on the axes of each space group's standard setting. Each crystal was relaxed beforehand in r²SCAN+rVV10 in VASP. The learned potential PET-MAD ranked its faces and endings, and with D3 chose the arrangement, and but for magnetic metals and some other magnets set the film's thinning and inner displacements and each slab's far face, which DFT holds as they are. r²SCAN+rVV10 in our DFT code (PAW, 480 eV, dipole correction) relaxed up to 6 Å on each side of the interface, and the same atoms of each slab alone, for up to three pairs of endings. The values are those of the pair with the highest work of separation less the cost of its two cuts, which is the potential's less what the bare slabs gain in DFT.", "check_against_measurements": {"summary": "The works were compared with published values for 30 pairs. The 6 pairs of solid elements, whose values rest on estimated surface energies, were 0.27 J/m² off (root mean square), but the 24 of a metal on a carbide, nitride or boride, mostly measured as liquid drops and then raised by 28% (the median by which the solid metals' calculated surface energies exceed their liquids' measured surface tensions), were 1.3 J/m² too high on average, and their differences hardly beat predicting none (1.15 against 1.26 J/m²). The work functions of 41 faces, nearly all of elements, were 0.31 eV off, and 0.11 eV too low on average. Works between other compounds, and the distance, are unchecked. About a fifth of the library was added after this comparison: most of its magnets, ordered alloys and semimetals, every crystal of over 24 atoms, and those with Pr, Nd or a noble gas.", "properties": {"work of separation": {"bar": "missed, with an error in a change of 1.18 J/m², against a bar of 0.45 and 1.44 for predicting no change", "least_change_taken_as_resolved": "1.45 J/m²"}, "contact potential": {"bar": "missed, with an error in a change of 0.41 eV, against a bar of 0.30 and 0.82 for predicting no change", "least_change_taken_as_resolved": "0.45 eV"}}}, "known_limit": "Where our DFT code holds a lanthanide's 4f shell in the core, it uses pslibrary's PAW files with an added f projector. That projector was set by agreement with VASP, so a repeat in VASP isn't wholly independent.", "warnings": ["The 4f electrons of Dy are held in the core, as for a trivalent atom, by pslibrary's PAW files with an added f projector that was set by agreement with VASP.", "Only those faces of Cu₁₅Si₄ that have small cells were tried, so it may have one of lower energy.", "Nothing tests how far the two crystals would react in time, or whether this interface could be grown. Other faces, endings or oxygen contents can give very different values."], "caution": "Some of these results are doubtful; see the notes after them.", "substrate": {"formula": "Cu15Si4", "space_group": "I-43d", "lattice_lengths_A": [9.591, 9.591, 9.591], "face": "(110)", "cells_in_the_ending": 1, "outer_planes_before_relaxing": "Cu₂, Cu₂ at 0.4 Å, Cu at 0.7 Å, Cu₃ at 1.1 Å", "on_the_relaxed_bare_face": "each element's outermost atom lies at a depth of 0.0 Å for Cu and 1.2 Å for Si", "bare_work_function_eV": 4.42}, "film": {"formula": "DyH2", "space_group": "Fm-3m", "lattice_lengths_A": [5.168, 5.168, 5.168], "face": "(111)", "cells_in_the_ending": 1, "outer_planes_before_relaxing": "H, Dy at 0.7 Å, H at 1.5 Å, H at 3.0 Å", "on_the_relaxed_bare_face": "each element's outermost atom lies at a depth of 0.0 Å for H and 0.9 Å for Dy", "note": "The lattice lengths are the unstrained crystal's, and the bare levels the strained film's.", "bare_work_function_eV": 2.95}, "fit": "11 cells of DyH₂(111) on 2 of Cu₁₅Si₄(110), with [2-31] along [001], in 130.1 Å² and 284 atoms; the film is strained by +4.4% and −2.1% in the plane and −0.3% along its normal", "values": {"work_of_separation_J_per_m2": 2.25, "shortest_distance_across_A": 1.62, "contact_potential_eV": -1.48}, "standard_errors": {"work_of_separation_J_per_m2": 0.04, "contact_potential_eV": 0.1, "shortest_distance_across_A": 0.02}, "definitions": {"work_of_separation_J_per_m2": "The energy to part the interface into two relaxed slabs, with the film still strained.", "shortest_distance_across_A": "The shortest distance between an atom of the substrate and one of the film.", "contact_potential_eV": "The film's work function less the substrate's, on the bare faces that join.", "standard_errors": "Rough allowances for tied endings, a field in a slab, charge in r²SCAN's bands or a semimetal's gap on the k-mesh. They aren't statistical, and leave out the method's own error."}, "search": ["the learned potential PET-MAD, with D3's dispersion, relaxed 96 placings of 3 pairs of endings, and has a work of separation of 2.42 J/m² for this one", "Cu₁₅Si₄ ends, before relaxing and in one cell of its face, in Cu₂, Cu₂ at 0.4 Å, Cu at 0.7 Å, Cu₃ at 1.1 Å", "DyH₂ ends, before relaxing and in one cell of its face, in H, Dy at 0.7 Å, H at 1.5 Å, H at 3.0 Å", "the potential has no spin, and was given Y in place of Dy"], "other_endings": ["in the same DFT with Cu₁₅Si₄ ending in Cu₃, Cu₂Si at 0.5 Å, Si₂ at 1.0 Å, Cu₂Si at 1.5 Å, which ranks 0.08 J/m² behind: contact potential −1.67 eV and work of separation 2.17 J/m², with a bare work function of 4.61 eV for Cu₁₅Si₄ and H–Cu nearest across (its joined cell's furthest atom, of H, moved 1.66 Å; less sure, for a rearranged joined cell)", "in the same DFT with Cu₁₅Si₄ ending in Cu, Cu₃ at 0.5 Å, Cu₂Si at 0.9 Å, Si₂ at 1.4 Å (the cut goes through a plane of Cu₂, and leaves it partly filled, with Cu), which ranks 0.09 J/m² behind: contact potential −1.53 eV and work of separation 2.20 J/m², with a bare work function of 4.48 eV for Cu₁₅Si₄ and H–Cu nearest across (its joined cell's furthest atom, of H, moved 1.41 Å; less sure, for a rearranged joined cell)", "another pair of endings ties with the first, in this ranking or in the potential's alone, so its values could have come first"], "bonding": "shortest distance across 1.62 Å (H–Cu, the film's atom first); contacts within 1.17 times their covalent radii and 0.7 Å of both atoms' shortest: H–Cu 6.9 per nm² at 1.62–1.78 Å, Dy–Cu 16.1 per nm² at 2.81–3.67 Å, Dy–Si 1.5 per nm² at 3.03–3.32 Å", "structure": {"cell_A": [[5.538, 7.831, 0.0], [-11.075, 7.831, 0.0], [0.0, 0.0, 38.4]], "symbols": "Cu Cu Cu Si Cu Cu Si Si Cu Cu Si Cu Cu Cu Cu Cu Cu Cu Cu Cu Cu Cu Si Cu Cu Si Si Cu Cu Si Cu Cu Cu Cu Cu Cu Cu Cu Cu Cu Cu Si Cu Cu Si Si Cu Cu Si Cu Cu Cu Cu Cu Cu Cu Cu Cu Cu Cu Si Cu Cu Si Si Cu Cu Si Cu Cu Cu Cu Cu Cu Cu Cu Cu Cu Cu Si Cu Cu Si Si Cu Cu Si Cu Cu Cu Cu Cu Cu Cu Cu Cu Cu Cu Si Cu Cu Si Si Cu Cu Si Cu Cu Cu Cu Cu Cu Cu Cu Cu Cu Cu Si Cu Cu Si Si Cu Cu Si Cu Cu Cu Cu Cu Cu Cu Cu Cu Cu Cu Si Cu Cu Si Si Cu Cu Si Cu Cu Cu Cu Cu Cu Cu Cu H Dy H H Dy H H Dy H H Dy H H Dy H H Dy H H Dy H H Dy H H Dy H H Dy H H Dy H H Dy H H Dy H H Dy H H Dy H H Dy H H Dy H H Dy H H Dy H H Dy H H Dy H H Dy H H Dy H H Dy H H Dy H H Dy H H Dy H H Dy H H Dy H H Dy H H Dy H H Dy H H Dy H H Dy H H Dy H H Dy H H Dy H H Dy H H Dy H H Dy H H Dy H H Dy H H Dy H H Dy H", "substrate_atoms": 152, "positions_from_the_learned_potential_A": [[-0.66, 4.23, 7.02], [-7.58, 11.17, 7.04], [-5.22, 13.85, 7.13], [-5.84, 9.53, 7.2], [4.12, 7.81, 7.29], [1.67, 4.99, 7.49], [1.16, 2.66, 7.7], [-0.24, 6.53, 7.69], [-8.04, 8.97, 8.05], [-5.56, 11.68, 8.34], [3.82, 5.54, 8.22], [-3.81, 9.97, 8.43], [1.99, 7.31, 8.36], [-10.29, 8.19, 8.5], [0.06, 4.54, 9.27], [-8.26, 11.21, 9.35], [-2.07, 5.92, 9.55], [-5.99, 9.6, 9.62], [4.16, 7.44, 9.73], [0.08, 6.93, 10.04], [0.67, 2.36, 10.21], [2.24, 5.62, 10.22], [-4.43, 11.39, 10.55], [-6.6, 12.48, 10.62], [-8.23, 9.24, 10.85], [-10.35, 7.84, 11.07], [-6.2, 7.82, 11.14], [-4.08, 9.2, 11.47], [0.37, 4.57, 11.67], [2.52, 3.59, 11.74], [-1.87, 5.59, 11.99], [-6.22, 10.29, 11.96], [4.23, 6.85, 12.13], [0.08, 7.44, 12.47], [0.89, 1.85, 12.63], [2.08, 5.87, 12.8], [-4.09, 11.25, 12.97], [-6.86, 12.34, 13.13], [-6.03, 8.23, 13.47], [-2.08, 7.34, 13.65], [-7.95, 9.88, 13.65], [-0.24, 5.53, 13.89], [1.45, 3.82, 14.0], [-3.8, 9.02, 14.15], [3.89, 6.54, 14.51], [-5.77, 10.47, 14.54], [-5.17, 12.91, 14.78], [0.09, 7.73, 14.96], [-9.89, 9.49, 15.04], [1.65, 5.87, 15.37], [-0.61, 3.64, 15.31], [-7.42, 12.15, 15.57], [-5.42, 8.39, 15.98], [-5.28, 15.18, 15.9], [-7.57, 9.76, 16.14], [-0.63, 5.87, 16.47], [1.48, 3.41, 16.64], [-5.34, 10.79, 16.89], [3.18, 6.34, 17.15], [-0.57, 1.73, 16.67], [1.07, 7.44, 17.31], [-9.43, 8.71, 17.53], [-5.64, 13.18, 17.23], [-7.62, 11.9, 18.0], [-0.7, 3.95, 17.94], [1.24, 5.16, 18.32], [-5.63, 7.67, 18.88], [4.98, 7.67, 17.98], [-6.86, 9.76, 18.55], [-0.79, 6.57, 18.98], [1.82, 2.83, 19.18], [-5.48, 11.73, 19.3], [-6.82, 13.84, 19.35], [-0.47, 1.98, 19.12], [1.88, 7.11, 19.5], [-10.51, 7.77, 19.88], [-3.43, 12.06, 7.02], [0.72, 11.17, 7.04], [-2.45, 6.02, 7.13], [2.46, 9.53, 7.2], [-4.19, 7.81, 7.29], [-6.64, 4.99, 7.49], [-1.61, 10.49, 7.7], [-8.54, 6.53, 7.69], [0.26, 8.97, 8.05], [-2.79, 3.85, 8.34], [-4.49, 5.54, 8.22], [-1.04, 2.14, 8.43], [-6.32, 7.31, 8.36], [-1.98, 8.19, 8.5], [-2.71, 12.37, 9.27], [0.04, 11.21, 9.35], [-4.84, 13.75, 9.55], [2.31, 9.6, 9.62], [-4.15, 7.44, 9.73], [-8.22, 6.93, 10.04], [-2.1, 10.19, 10.21], [-6.06, 5.62, 10.22], [-1.67, 3.56, 10.55], [-3.83, 4.65, 10.62], [0.08, 9.24, 10.85], [-2.04, 7.84, 11.07], [2.11, 7.82, 11.14], [-1.31, 1.37, 11.47], [-2.4, 12.4, 11.67], [-0.24, 11.42, 11.74], [-4.64, 13.42, 11.99], [-3.45, 2.46, 11.96], [-4.08, 6.85, 12.13], [-8.23, 7.44, 12.47], [-1.88, 9.68, 12.63], [-6.23, 5.87, 12.8], [-1.32, 3.41, 12.97], [-4.09, 4.51, 13.13], [2.28, 8.23, 13.47], [-4.85, 15.17, 13.65], [0.35, 9.88, 13.65], [-3.01, 13.36, 13.89], [-1.32, 11.65, 14.0], [-1.03, 1.19, 14.15], [-4.46, 6.53, 14.48], [-3.0, 2.63, 14.44], [-2.47, 5.11, 14.86], [-8.28, 7.71, 14.98], [-1.61, 9.46, 15.07], [-6.62, 5.93, 15.37], [-3.41, 11.27, 15.33], [-4.72, 4.21, 15.46], [2.8, 8.34, 15.78], [-2.87, 7.33, 15.99], [0.76, 9.73, 16.27], [-3.29, 13.51, 16.43], [-1.29, 11.33, 16.66], [-2.64, 3.08, 16.69], [-4.87, 6.17, 17.0], [-3.17, 9.55, 17.0], [-7.32, 7.55, 17.19], [-1.04, 8.36, 17.17], [-2.68, 5.3, 17.81], [-4.66, 3.72, 17.83], [-3.24, 11.62, 18.24], [-7.03, 5.54, 18.3], [2.95, 8.81, 18.16], [-3.25, 7.51, 18.36], [0.68, 9.35, 18.96], [-3.89, 13.79, 18.83], [-0.95, 11.22, 19.24], [-2.73, 3.18, 19.2], [-4.69, 5.45, 19.35], [-4.18, 9.62, 19.24], [-8.09, 7.92, 19.47], [-1.72, 8.97, 19.4], [-2.82, 5.12, 31.38], [-4.35, 3.68, 30.46], [-2.34, 2.92, 29.8], [-4.35, 3.65, 28.27], [-2.35, 2.91, 27.51], [-2.86, 5.01, 26.77], [-2.37, 2.9, 25.23], [-2.85, 4.99, 24.46], [-4.38, 3.54, 23.76], [-2.85, 4.96, 22.19], [-4.49, 3.45, 21.51], [-2.47, 2.91, 20.84], [0.7, 5.83, 31.38], [-0.82, 4.39, 30.46], [1.18, 3.63, 29.8], [-0.83, 4.36, 28.27], [1.17, 3.62, 27.51], [0.66, 5.72, 26.77], [1.16, 3.61, 25.25], [0.65, 5.68, 24.48], [-0.86, 4.25, 23.66], [0.67, 5.67, 22.22], [-0.76, 4.24, 21.23], [1.29, 3.4, 20.82], [1.71, 9.39, 31.38], [0.19, 7.95, 30.46], [2.19, 7.19, 29.8], [0.18, 7.92, 28.27], [2.18, 7.18, 27.51], [1.67, 9.28, 26.77], [2.16, 7.16, 25.24], [1.67, 9.25, 24.52], [0.14, 7.79, 23.78], [1.73, 9.24, 22.27], [0.08, 7.9, 21.55], [2.08, 7.05, 21.11], [-7.86, 10.82, 31.38], [-9.38, 9.37, 30.46], [-7.38, 8.62, 29.8], [-9.38, 9.35, 28.27], [-7.38, 8.6, 27.51], [-7.9, 10.7, 26.77], [-7.37, 8.58, 25.27], [-7.89, 10.7, 24.55], [-9.43, 9.23, 23.92], [-7.86, 10.71, 22.34], [-9.4, 9.27, 21.75], [-7.53, 8.36, 21.05], [4.22, 6.55, 31.38], [2.7, 5.1, 30.46], [-6.37, 12.18, 29.8], [2.7, 5.08, 28.27], [-6.38, 12.16, 27.51], [4.19, 6.43, 26.77], [-6.39, 12.16, 25.27], [4.17, 6.42, 24.53], [2.66, 4.97, 23.74], [4.15, 6.38, 22.33], [2.72, 4.91, 21.45], [-6.26, 11.95, 20.88], [-0.31, 2.27, 31.38], [3.71, 8.66, 30.46], [-10.9, 7.91, 29.8], [3.7, 8.64, 28.27], [-10.91, 7.89, 27.51], [-0.35, 2.16, 26.77], [-10.93, 7.88, 25.26], [-0.37, 2.16, 24.52], [3.67, 8.53, 23.71], [-0.39, 2.2, 22.28], [3.67, 8.53, 21.38], [-10.9, 7.78, 21.48], [-5.34, 7.97, 31.38], [-6.86, 6.52, 30.46], [-4.86, 5.77, 29.8], [-6.87, 6.5, 28.27], [-4.87, 5.75, 27.51], [-5.38, 7.86, 26.77], [-4.86, 5.72, 25.24], [-5.38, 7.81, 24.51], [-6.9, 6.35, 23.75], [-5.39, 7.74, 22.26], [-6.92, 6.28, 21.42], [-4.83, 5.57, 20.97], [-4.33, 11.53, 31.38], [-5.86, 10.08, 30.46], [-3.85, 9.33, 29.8], [-5.86, 10.06, 28.27], [-3.86, 9.31, 27.51], [-4.37, 11.42, 26.77], [-3.87, 9.26, 25.26], [-4.4, 11.37, 24.57], [-5.91, 9.91, 23.79], [-4.45, 11.31, 22.37], [-5.96, 9.83, 21.53], [-3.96, 9.25, 20.97], [-8.86, 7.26, 31.38], [-4.85, 13.64, 30.46], [-2.84, 12.89, 29.8], [-4.85, 13.62, 28.27], [-2.85, 12.87, 27.51], [-8.9, 7.14, 26.77], [-2.85, 12.84, 25.26], [-8.89, 7.11, 24.58], [-4.89, 13.49, 23.86], [-8.88, 7.08, 22.41], [-4.87, 13.46, 21.65], [-2.92, 12.71, 21.42], [-1.82, 8.68, 31.38], [-3.34, 7.24, 30.46], [-1.33, 6.48, 29.8], [-3.34, 7.21, 28.27], [-1.34, 6.47, 27.51], [-1.86, 8.57, 26.77], [-1.35, 6.44, 25.23], [-1.87, 8.53, 24.52], [-3.39, 7.07, 23.7], [-1.96, 8.47, 22.31], [-3.35, 7.13, 21.35], [-1.26, 6.34, 20.7], [-0.81, 12.24, 31.38], [-2.33, 10.8, 30.46], [-0.33, 10.04, 29.8], [-2.34, 10.77, 28.27], [-0.34, 10.03, 27.51], [-0.85, 12.13, 26.77], [-0.34, 9.99, 25.25], [-0.85, 12.11, 24.55], [-2.4, 10.66, 23.83], [-0.86, 12.14, 22.32], [-2.45, 10.67, 21.61], [-0.43, 9.92, 22.44]], "relaxed_positions_A": [[-0.66, 4.23, 7.02], [-7.58, 11.17, 7.04], [-5.22, 13.85, 7.13], [-5.84, 9.53, 7.2], [4.12, 7.81, 7.29], [1.67, 4.99, 7.49], [1.16, 2.66, 7.7], [-0.24, 6.53, 7.69], [-8.04, 8.97, 8.05], [-5.56, 11.68, 8.34], [3.82, 5.54, 8.22], [-3.81, 9.97, 8.43], [1.99, 7.31, 8.36], [-10.29, 8.19, 8.5], [0.06, 4.54, 9.27], [-8.26, 11.21, 9.35], [-2.07, 5.92, 9.55], [-5.99, 9.6, 9.62], [4.16, 7.44, 9.73], [0.08, 6.93, 10.04], [0.67, 2.36, 10.21], [2.24, 5.62, 10.22], [-4.43, 11.39, 10.55], [-6.6, 12.48, 10.62], [-8.23, 9.24, 10.85], [-10.35, 7.84, 11.07], [-6.2, 7.82, 11.14], [-4.08, 9.2, 11.47], [0.37, 4.57, 11.67], [2.52, 3.59, 11.74], [-1.87, 5.59, 11.99], [-6.22, 10.29, 11.96], [4.23, 6.85, 12.13], [0.08, 7.44, 12.47], [0.89, 1.85, 12.63], [2.08, 5.87, 12.8], [-4.09, 11.25, 12.97], [-6.86, 12.34, 13.13], [-6.03, 8.23, 13.47], [-2.08, 7.34, 13.65], [-7.95, 9.88, 13.65], [-0.24, 5.53, 13.89], [1.45, 3.82, 14.0], [-3.8, 9.02, 14.15], [3.87, 6.52, 14.5], [-5.77, 10.47, 14.53], [-5.17, 12.91, 14.83], [0.09, 7.73, 14.96], [-9.89, 9.49, 15.06], [1.64, 5.85, 15.4], [-0.59, 3.65, 15.33], [-7.41, 12.13, 15.6], [-5.42, 8.4, 15.99], [-5.33, 15.19, 15.91], [-7.59, 9.75, 16.16], [-0.64, 5.88, 16.48], [1.49, 3.41, 16.68], [-5.36, 10.81, 16.91], [3.18, 6.31, 17.16], [-0.57, 1.76, 16.7], [1.06, 7.43, 17.31], [-9.45, 8.66, 17.55], [-5.58, 13.21, 17.33], [-7.59, 11.91, 18.03], [-0.7, 3.96, 17.97], [1.26, 5.15, 18.36], [-5.62, 7.69, 18.88], [4.89, 7.71, 18.0], [-6.87, 9.77, 18.56], [-0.79, 6.56, 19.02], [1.82, 2.81, 19.18], [-5.47, 11.73, 19.35], [-6.84, 13.84, 19.37], [-0.48, 1.97, 19.15], [1.86, 7.12, 19.51], [-10.49, 7.72, 19.83], [-3.43, 12.06, 7.02], [0.72, 11.17, 7.04], [-2.45, 6.02, 7.13], [2.46, 9.53, 7.2], [-4.19, 7.81, 7.29], [-6.64, 4.99, 7.49], [-1.61, 10.49, 7.7], [-8.54, 6.53, 7.69], [0.26, 8.97, 8.05], [-2.79, 3.85, 8.34], [-4.49, 5.54, 8.22], [-1.04, 2.14, 8.43], [-6.32, 7.31, 8.36], [-1.98, 8.19, 8.5], [-2.71, 12.37, 9.27], [0.04, 11.21, 9.35], [-4.84, 13.75, 9.55], [2.31, 9.6, 9.62], [-4.15, 7.44, 9.73], [-8.22, 6.93, 10.04], [-2.1, 10.19, 10.21], [-6.06, 5.62, 10.22], [-1.67, 3.56, 10.55], [-3.83, 4.65, 10.62], [0.08, 9.24, 10.85], [-2.04, 7.84, 11.07], [2.11, 7.82, 11.14], [-1.31, 1.37, 11.47], [-2.4, 12.4, 11.67], [-0.24, 11.42, 11.74], [-4.64, 13.42, 11.99], [-3.45, 2.46, 11.96], [-4.08, 6.85, 12.13], [-8.23, 7.44, 12.47], [-1.88, 9.68, 12.63], [-6.23, 5.87, 12.8], [-1.32, 3.41, 12.97], [-4.09, 4.51, 13.13], [2.28, 8.23, 13.47], [-4.85, 15.17, 13.65], [0.35, 9.88, 13.65], [-3.01, 13.36, 13.89], [-1.32, 11.65, 14.0], [-1.03, 1.19, 14.15], [-4.46, 6.53, 14.49], [-3.01, 2.63, 14.45], [-2.46, 5.12, 14.85], [-8.29, 7.7, 14.99], [-1.61, 9.47, 15.07], [-6.63, 5.92, 15.37], [-3.41, 11.28, 15.37], [-4.7, 4.21, 15.48], [2.81, 8.32, 15.79], [-2.86, 7.32, 16.0], [0.79, 9.71, 16.28], [-3.29, 13.56, 16.47], [-1.26, 11.3, 16.66], [-2.63, 3.12, 16.69], [-4.85, 6.18, 17.0], [-3.17, 9.53, 17.03], [-7.3, 7.54, 17.21], [-1.03, 8.35, 17.17], [-2.68, 5.29, 17.84], [-4.65, 3.73, 17.86], [-3.25, 11.61, 18.2], [-6.96, 5.5, 18.26], [2.89, 8.85, 18.14], [-3.24, 7.5, 18.37], [0.68, 9.35, 19.0], [-3.76, 13.73, 18.96], [-0.96, 11.2, 19.24], [-2.72, 3.18, 19.24], [-4.68, 5.47, 19.38], [-4.17, 9.63, 19.29], [-8.08, 7.97, 19.5], [-1.72, 8.94, 19.41], [-2.82, 5.13, 31.34], [-4.34, 3.68, 30.42], [-2.33, 2.93, 29.76], [-4.34, 3.66, 28.22], [-2.34, 2.91, 27.46], [-2.86, 5.01, 26.72], [-2.37, 2.91, 25.2], [-2.86, 5.0, 24.45], [-4.38, 3.53, 23.73], [-2.83, 4.96, 22.17], [-4.5, 3.46, 21.51], [-2.46, 2.9, 20.88], [0.71, 5.84, 31.34], [-0.81, 4.39, 30.42], [1.19, 3.64, 29.76], [-0.82, 4.37, 28.22], [1.18, 3.62, 27.46], [0.67, 5.73, 26.72], [1.17, 3.61, 25.23], [0.65, 5.67, 24.47], [-0.87, 4.24, 23.63], [0.66, 5.69, 22.21], [-0.77, 4.23, 21.27], [1.3, 3.39, 20.79], [1.71, 9.4, 31.34], [0.19, 7.95, 30.42], [2.2, 7.2, 29.76], [0.19, 7.93, 28.22], [2.19, 7.18, 27.46], [1.67, 9.29, 26.72], [2.16, 7.16, 25.21], [1.68, 9.25, 24.51], [0.13, 7.78, 23.76], [1.73, 9.25, 22.25], [0.07, 7.87, 21.56], [2.08, 7.04, 21.12], [-7.85, 10.82, 31.34], [-9.37, 9.38, 30.42], [-7.37, 8.62, 29.76], [-9.38, 9.35, 28.22], [-7.38, 8.61, 27.46], [-7.89, 10.71, 26.72], [-7.37, 8.6, 25.24], [-7.89, 10.71, 24.52], [-9.43, 9.23, 23.9], [-7.87, 10.69, 22.3], [-9.43, 9.26, 21.73], [-7.55, 8.36, 21.07], [4.23, 6.55, 31.34], [2.71, 5.11, 30.42], [-6.36, 12.18, 29.76], [2.7, 5.08, 28.22], [-6.37, 12.17, 27.46], [4.19, 6.44, 26.72], [-6.38, 12.16, 25.24], [4.16, 6.43, 24.51], [2.66, 4.96, 23.72], [4.13, 6.4, 22.3], [2.71, 4.9, 21.45], [-6.26, 11.91, 20.9], [-0.3, 2.28, 31.34], [3.72, 8.67, 30.42], [-10.89, 7.91, 29.76], [3.71, 8.64, 28.22], [-10.9, 7.9, 27.46], [-0.34, 2.17, 26.72], [-10.91, 7.89, 25.23], [-0.38, 2.18, 24.51], [3.66, 8.53, 23.68], [-0.4, 2.19, 22.26], [3.65, 8.51, 21.37], [-10.92, 7.75, 21.45], [-5.33, 7.98, 31.34], [-6.86, 6.53, 30.42], [-4.85, 5.78, 29.76], [-6.86, 6.51, 28.22], [-4.86, 5.76, 27.46], [-5.37, 7.86, 26.72], [-4.85, 5.73, 25.21], [-5.38, 7.81, 24.48], [-6.9, 6.34, 23.71], [-5.39, 7.74, 22.23], [-6.93, 6.28, 21.42], [-4.83, 5.58, 21.0], [-4.33, 11.54, 31.34], [-5.85, 10.09, 30.42], [-3.84, 9.34, 29.76], [-5.85, 10.07, 28.22], [-3.85, 9.32, 27.46], [-4.37, 11.42, 26.72], [-3.87, 9.27, 25.23], [-4.39, 11.36, 24.55], [-5.91, 9.9, 23.77], [-4.45, 11.3, 22.35], [-5.97, 9.81, 21.53], [-3.96, 9.25, 20.99], [-8.86, 7.26, 31.34], [-4.84, 13.65, 30.42], [-2.84, 12.9, 29.76], [-4.85, 13.63, 28.22], [-2.85, 12.88, 27.46], [-8.9, 7.15, 26.72], [-2.85, 12.84, 25.22], [-8.88, 7.12, 24.56], [-4.89, 13.48, 23.86], [-8.89, 7.07, 22.39], [-4.9, 13.45, 21.67], [-2.95, 12.72, 21.37], [-1.81, 8.69, 31.34], [-3.33, 7.24, 30.42], [-1.33, 6.49, 29.76], [-3.34, 7.22, 28.22], [-1.34, 6.47, 27.46], [-1.85, 8.57, 26.72], [-1.34, 6.45, 25.21], [-1.88, 8.53, 24.51], [-3.39, 7.07, 23.68], [-1.95, 8.48, 22.27], [-3.36, 7.14, 21.37], [-1.27, 6.33, 20.71], [-0.8, 12.25, 31.34], [-2.33, 10.8, 30.42], [-0.32, 10.05, 29.76], [-2.33, 10.78, 28.22], [-0.33, 10.03, 27.46], [-0.84, 12.13, 26.72], [-0.33, 10.0, 25.23], [-0.85, 12.12, 24.54], [-2.4, 10.66, 23.81], [-0.87, 12.14, 22.29], [-2.47, 10.68, 21.6], [-0.42, 9.92, 22.45]], "largest_force_eV_per_A": 0.015}, "notes_on_the_results": {"warnings": ["The joined cell has rearranged, moving an atom of Cu in Cu₁₅Si₄ by 1.4 Å and an atom of H in DyH₂ by 1.7 Å, and another search could end elsewhere."]}, "run_times": ["structure search with the learned potential PET-MAD and D3 (284 atoms): 889 s on 16 vCPUs (AMD EPYC).", "r²SCAN+rVV10 relaxation of a slab in our DFT code, 7 runs (132 to 284 atoms): 172 to 1,304 s each on 16 vCPUs (Intel Xeon).", "r²SCAN+rVV10 single point of a slab in our DFT code, 3 runs (284 atoms): 581 to 611 s each on 60 vCPUs (AMD EPYC, Intel Xeon).", "r²SCAN+rVV10 single point of a slab in our DFT code, 4 runs (132 to 152 atoms): 244 to 1,283 s each on 16 vCPUs (Intel Xeon)."]}